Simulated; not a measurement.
{"formula": "C20H14Br4N6O6", "space_group": "P-1", "property": "relaxed structure and formation energy", "method": {"name": "r²SCAN+rVV10", "program": "dft", "known_error": "On molecular and organic crystals with hydrogen in our tests, none with a Hubbard U, it put 14 formation energies 0.1 eV per atom below their measured enthalpies, and made volumes 5% too small, on average. Its competing phases and elements may have used any of our builds. Put on one zero, their energies agreed within 0.13 meV per atom in nine of ten, but about one magnetic run in fifty ended in another state."}, "notes": ["The hull is built from a list of measured and predicted phases of these elements, in the same method. Most of those were relaxed by a learned potential and then loosely by DFT, which in a few left the potential's cell as it was.", "The formation energy leaves out zero-point energy, which matters with so much hydrogen.", "The cohesive energy is relative to free atoms, and not to free molecules.", "An organic compound can lie far above the hull and still keep, since its bonds change only over high barriers.", "The groups are judged by their atoms' distances, and leave out bonds to metals.", "A label such as C1 counts that element's sites, in the structure's order.", "The formation energy is relative to graphite, H₂ molecules, O₂ molecules, N₂ molecules and solid Br₂.", "Our list of phases has no other structure of this formula, so none was compared."], "caution": "Some of these results are doubtful; see the notes after them.", "values": {"formation_energy_eV_per_atom": -0.172, "energy_above_hull_meV_per_atom": 332, "cohesive_energy_eV_per_atom": 4.95, "band_gap_eV": 1.8, "gap_is_direct": false, "least_direct_gap_eV": 1.82, "density_g_per_cm3": 2.22, "volume_Å3_per_atom": 11.27, "magnetic_order": "none", "covalent_groups_of_non_metals_per_formula_unit": {"C8H2Br4O4": 1, "C12H8N6": 1, "H2O": 2}, "dimensions_of_bonding": 0, "is_polar": false, "nearest_neighbours_Å": {"H–O": 0.96, "C–H": 1.08, "C–O": 1.22, "N–N": 1.31, "C–N": 1.33, "C–C": 1.39, "C–Br": 1.88}, "neighbours": {"C1": "3 C (2 at 1.39 and 1 at 1.51 Å)", "C2": "2 O at 1.22 and 1.31 Å (127° apart) and 1 C at 1.51 Å", "C3 and C4": "2 C at 1.39 Å (120° apart) and 1 Br at 1.88 Å", "C5, C6 and C7": "1 H at 1.08 Å and 2 C at 1.39 Å (C–C–C 119°)", "C8": "1 H at 1.09 Å, 1 N at 1.33 Å and 1 C at 1.39 Å (N–C–C 123°)", "C9": "1 N at 1.34 Å and 2 C at 1.39 and 1.47 Å", "C10": "2 N at 1.34 Å and 1 C at 1.47 Å", "H1, H2, H3 and H6": "1 C at 1.08 to 1.09 Å", "H4": "1 O at 1.04 Å, facing 1 O at 1.47 Å (O–H···O 178°)", "H5": "1 O at 0.96 Å, facing 1 Br at 2.78 Å (O–H···Br 163°)", "H7": "1 O at 1.00 Å, facing 1 N at 1.74 Å (O–H···N 174°)", "O1": "1 C at 1.22 Å", "O2": "1 H at 1.04 Å and 1 C at 1.31 Å", "O3": "2 H at 0.96 and 1.00 Å (105° apart)", "N1": "2 C at 1.33 and 1.34 Å (118° apart)", "N2 and N3": "1 N at 1.31 Å and 1 C at 1.34 Å (N–N–C 118°)", "Br1 and Br2": "1 C at 1.88 Å"}, "lowest_mixture_of_other_formulas": [{"formula": "NH4Br", "space_group": "P-43m", "share_of_atoms": 0.39, "formation_energy_eV_per_atom": -0.6, "structure_is_from": "the Materials Project"}, {"formula": "C", "share_of_atoms": 0.34}, {"formula": "CO2", "space_group": "Pa-3", "share_of_atoms": 0.18, "formation_energy_eV_per_atom": -1.384, "structure_is_from": "the Materials Project"}, {"formula": "N2", "space_group": "P4_2/mnm", "share_of_atoms": 0.05, "formation_energy_eV_per_atom": -0.047, "structure_is_from": "the Materials Project"}, {"formula": "NH4Br3", "space_group": "Pnma", "share_of_atoms": 0.04, "formation_energy_eV_per_atom": -0.467, "structure_is_by_analogy": true}], "energy_above_that_mixture_meV_per_atom": 332}, "structure": {"cell": {"a": 8.411, "b": 8.569, "c": 9.634, "alpha": 93.13, "beta": 112.79, "gamma": 114.37}, "sites": [["C", "2i", 0.0419, 0.1296, 0.419], ["C", "2i", 0.0813, 0.2647, 0.3262], ["C", "2i", 0.0843, 0.8886, 0.5159], ["C", "2i", 0.1262, 0.0177, 0.4351], ["C", "2i", 0.1311, 0.3425, 0.9349], ["C", "2i", 0.1884, 0.4509, 0.8432], ["C", "2i", 0.2056, 0.225, 0.9739], ["C", "2i", 0.3162, 0.4353, 0.7921], ["C", "2i", 0.3348, 0.2202, 0.9191], ["C", "2i", 0.4231, 0.1025, 0.9616], ["H", "2i", 0.0314, 0.3493, 0.9769], ["H", "2i", 0.1359, 0.5463, 0.8125], ["H", "2i", 0.1652, 0.1383, 0.0454], ["H", "2i", 0.2743, 0.5001, 0.3403], ["H", "2i", 0.3401, 0.7474, 0.2949], ["H", "2i", 0.3642, 0.5168, 0.7194], ["H", "2i", 0.4306, 0.6579, 0.2247], ["O", "2i", 0.0329, 0.7669, 0.8095], ["O", "2i", 0.2454, 0.4106, 0.4075], ["O", "2i", 0.3202, 0.6328, 0.2515], ["N", "2i", 0.3882, 0.3228, 0.8282], ["N", "2i", 0.4292, 0.0464, 0.09], ["N", "2i", 0.4933, 0.0587, 0.8709], ["Br", "2i", 0.1886, 0.73, 0.5336], ["Br", "2i", 0.2921, 0.0453, 0.3411]], "relaxed_in": "r²SCAN+rVV10", "before_relaxation": {"source": "a measured one from the Crystallography Open Database", "space_group": "P-1", "cell": {"a": 8.498, "b": 8.707, "c": 9.955, "alpha": 92.06, "beta": 112.55, "gamma": 114.46}, "sites": [["C", "2i", 0.0409, 0.1273, 0.4196], ["C", "2i", 0.0809, 0.2623, 0.3288], ["C", "2i", 0.0833, 0.8904, 0.5168], ["C", "2i", 0.124, 0.017, 0.436], ["C", "2i", 0.1362, 0.3392, 0.9385], ["C", "2i", 0.1864, 0.4411, 0.8446], ["C", "2i", 0.211, 0.2248, 0.9774], ["C", "2i", 0.3093, 0.4249, 0.7925], ["C", "2i", 0.3351, 0.2174, 0.9209], ["C", "2i", 0.4238, 0.1018, 0.9625], ["H", "2i", 0.046, 0.341, 0.974], ["H", "2i", 0.125, 0.514, 0.82], ["H", "2i", 0.177, 0.145, 0.046], ["H", "2i", 0.273, 0.473, 0.358], ["H", "2i", 0.3206, 0.7263, 0.2939], ["H", "2i", 0.368, 0.509, 0.729], ["H", "2i", 0.4247, 0.669, 0.2372], ["O", "2i", 0.0252, 0.7642, 0.8006], ["O", "2i", 0.2402, 0.4037, 0.409], ["O", "2i", 0.3317, 0.6393, 0.2657], ["N", "2i", 0.3832, 0.3155, 0.8282], ["N", "2i", 0.4246, 0.0416, 0.0855], ["N", "2i", 0.4967, 0.0629, 0.8764], ["Br", "2i", 0.189, 0.7355, 0.5373], ["Br", "2i", 0.2881, 0.0417, 0.3448]]}}, "measured": ["Measured at an unlisted temperature: a = 8.498 Å, b = 8.707 Å, c = 9.955 Å, α = 92.06°, β = 112.55° and γ = 114.46° (Dey et al., Crystal Growth & Design, 2014; COD 4509944). The relaxed volume is 6.4% smaller. In the measured cell, the relaxed fractional coordinates put every atom but H within 0.13 Å of its measured place, and every H within 0.30 Å. A measured place of H is often rough, above all where it was found with X-rays, which hardly see H and put it too near the atom that it is bonded to."], "notes_on_the_results": {"notes": ["DFT reaches this structure both by itself and after a learned potential has taken the relaxation's first steps. No distortion of lower symmetry was looked for, except any that an order of spins or orbitals brings, so the crystal may be unstable against one.", "Its volume ends 6% smaller than in the measured structure from which it began. The calculation leaves out thermal and zero-point expansion.", "The strongest bonds, judged by their lengths, form separate C₁₂H₈N₆, C₈H₂O₄Br₄ and H₂O groups, and the shortest contact between those is H–O at 1.47 Å. Between atoms other than H it is O–O at 2.52 Å.", "No moments survive from a start with parallel spins.", "The band gap is indirect, from the zone-boundary point k = (−0.5, 0.5, 0.5) to the zone-boundary point k = (0, 0.5, 0). The least direct gap lies at the zone-boundary point k = (−0.5, 0.5, 0.5). Here k is in the reciprocal axes of the conventional cell.", "In our tests on crystals of molecules, so narrow a gap in r²SCAN+rVV10 was typically 25 to 40% narrower than HSE06's, which may itself be too narrow."]}, "run_times": {"relaxation_and_ground_state": ["The learned potential PET-MAD, first guess at the structure, which DFT may not use (50 atoms): 62 s on 4 vCPUs (AMD EPYC).", "r²SCAN+rVV10 single point, 2 runs (50 atoms, spin-polarised): 21 s (3×3×3 k-mesh) and 31 s (18 k-points) on 16 vCPUs (Intel Xeon).", "r²SCAN+rVV10 relaxation, 4 runs (50 atoms): from 16 s (3×3×3 k-mesh, 2 steps) to 47 s (18 k-points, 15 steps) on 16 vCPUs (Intel Xeon), summing to 1.9 min.", "r²SCAN+rVV10 single point with band energies, 2 runs (50 atoms, 3×3×3 k-mesh): 24 s (bands at 66 k-points) and 39 s (bands at 97 k-points) on 16 vCPUs (Intel Xeon).", "Together these used 65 vCPU-minutes."]}}